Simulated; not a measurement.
{"formula": "DyPdSb", "space_group": "P6_3mc", "property": "Seebeck coefficient against doping and temperature", "of": {"carriers": "electrons"}, "method": {"name": "Boltzmann equation at a constant relaxation time, on HSE06's bands without spin–orbit coupling, as our own script fitted them to its levels and r²SCAN's", "program": "Our DFT code and BoltzTraP2 26.3.1", "known_error": "In our tests on five undoped semimetals at 300 K, it had the wrong sign in two, and missed the measured coefficients by 8 to 79 μV/K, while it gave another, Fe₂VAl, a false gap of about 1 eV. In later tests with our DFT code on ScAs and WSi₂, whose bands overlap by over 1 eV, it had the right signs, and missed their small coefficients by up to 7 μV/K. Our only test on a doped crystal whose bands overlap by over 0.1 eV in r²SCAN was Cu₃SbSe₄, which is really a semiconductor, and there it missed measured coefficients by up to 370 μV/K. Those tests were with spin–orbit coupling."}, "notes": ["BoltzTraP2 interpolated the bands from 463 k-points that symmetry leaves distinct, and misses further points near the edges by about 1 meV.", "Each mass is that of one parabolic band with as many electrons and the same conductivity or Seebeck coefficient. Those are of the electrons alone, and count the undoped crystal's own among them.", "The values without an axis are for grains of all orientations side by side.", "While one sign of carrier conducts, the coefficient depends on how the relaxation time changes with energy, and not on its length. The second set of values has scattering in proportion to the density of states, which in doped crystals missed measurements by more, nearly always falling short, and sometimes had the wrong sign. Among undoped semimetals it had the measured sign in CoSi, NbP, NbAs, TaAs and ScAs, but on r²SCAN's bands not in Fe₂VAl.", "Doping only moves the Fermi level in the static crystal's bands, which is crude at 10²¹ per cm³. Phonon drag and polarons are left out, and whether the crystal can be so doped or so heated isn't calculated.", "The remaining notes are on the crystal's structure and ground state.", "A real form can lie above another if it is made at high pressure or temperature. DFT can also misrank two forms, as r²SCAN puts rutile above anatase, and hcp Co above bcc.", "Dy is calculated as trivalent, with its 4f electrons held in the core, so their moment and levels are left out. Its PAW file is pslibrary's, regenerated with an added f projector that was set by agreement with VASP.", "The ground state's values with spin–orbit coupling are our DFT code's without it, plus the changes that VASP finds in r²SCAN, since our DFT code can't add it with our PAW files that hold 4f electrons in the core."], "caution": "Some of these results are doubtful; see the notes after them.", "structure": {"cell": {"a": 4.565, "c": 7.428}, "sites": [["Dy", "2a", 0, 0, 0], ["Pd", "2b", "1/3", "2/3", 0.162], ["Sb", "2b", "1/3", "2/3", 0.7724]], "relaxed_in": "r²SCAN", "starting_structure": "a calculated one from the Materials Project"}, "values": {"net_doping_per_cm3": [1e+18, 1e+19, 1e+20, 1e+21], "seebeck_coefficient_microvolt_per_K": {"300 K": [-13, -15, -29, -46], "600 K": [-5, -7, -27, -74], "900 K": [1, -1, -19, -86]}, "seebeck_coefficient_with_scattering_by_density_of_states_microvolt_per_K": {"300 K": [98, 103, 135, 15], "600 K": [64, 67, 90, 112], "900 K": [50, 51, 67, 125]}, "seebeck_coefficient_by_axis_microvolt_per_K": {"a": {"300 K": [-1, -2, -12, -39], "600 K": [11, 9, -5, -58], "900 K": [19, 18, 5, -61]}, "c": {"300 K": [-65, -68, -82, -58], "600 K": [-71, -75, -102, -101], "900 K": [-70, -74, -102, -128]}}, "conductivity_over_relaxation_time_1e18_per_ohm_m_s": {"300 K": [21, 21, 22, 43], "600 K": [24, 24, 25, 44], "900 K": [29, 29, 29, 45]}, "conductivity_over_relaxation_time_by_axis_1e18_per_ohm_m_s": {"a": {"300 K": [25, 25, 26, 40], "600 K": [29, 29, 29, 41], "900 K": [35, 34, 33, 42]}, "c": {"300 K": [12, 12, 16, 51], "600 K": [14, 14, 17, 50], "900 K": [17, 18, 20, 50]}}, "undoped_seebeck_coefficient_microvolt_per_K": {"300 K": -13, "600 K": -5, "900 K": 2}, "undoped_seebeck_coefficient_with_scattering_by_density_of_states_microvolt_per_K": {"300 K": 97, "600 K": 64, "900 K": 50}, "undoped_seebeck_coefficient_by_axis_microvolt_per_K": {"a": {"300 K": 0, "600 K": 11, "900 K": 20}, "c": {"300 K": -65, "600 K": -71, "900 K": -70}}, "undoped_conductivity_over_relaxation_time_1e18_per_ohm_m_s": {"300 K": 21, "600 K": 24, "900 K": 29}, "undoped_conductivity_over_relaxation_time_by_axis_1e18_per_ohm_m_s": {"a": {"300 K": 25, "600 K": 29, "900 K": 35}, "c": {"300 K": 12, "600 K": 14, "900 K": 17}}, "undoped_carriers_of_each_sign_per_cm3": {"300 K": 8e+19, "600 K": 1e+20, "900 K": 1.4e+20}, "fermi_level_above_the_conduction_band_bottom_eV": {"300 K": [-0.01, 0.0, 0.02, 0.14], "600 K": [-0.05, -0.05, -0.02, 0.12], "900 K": [-0.1, -0.1, -0.06, 0.1]}, "conductivity_mass_in_electron_masses": {"300 K": [0.73, 0.73, 0.75, 0.87], "600 K": [0.81, 0.81, 0.82, 0.88], "900 K": [0.86, 0.87, 0.87, 0.92]}, "seebeck_mass_in_electron_masses": {"300 K": [2.2, 2.2, 2.2, 2.5], "600 K": [2.2, 2.2, 2.2, 2.3], "900 K": [2.2, 2.2, 2.2, 2.2]}, "highest_power_factor_over_relaxation_time_1e10_W_per_m_K2_s": {"300 K": 9.2, "600 K": 24, "900 K": 33}, "doping_at_that_power_factor_per_cm3": {"300 K": 1e+21, "600 K": 1e+21, "900 K": 1e+21}, "seebeck_coefficient_at_that_power_factor_microvolt_per_K": {"300 K": -46, "600 K": -74, "900 K": -86}, "overlap_of_these_bands_eV": 0.41}, "ground_state": {"method": "r²SCAN", "program": "our DFT code", "energy_above_hull_meV_per_atom": 62, "magnetic_order_without_4f_moments": "none"}, "notes_on_the_results": {"notes": ["The bands are r²SCAN's, corrected by a fit to HSE06's own levels at 58 k-points. Near the edges the fit misses a point that is left out of it by about 6 meV, on average.", "The bands have an overlap of 0.41 eV, against an overlap of 0.47 eV in r²SCAN. A narrow gap or an overlap can change much with the method, and these results with it. The 4f electrons of Dy are held in the core. That leaves out their moments, which would scatter the carriers, and their levels, which may lie in the gap and trap them.", "Within 0.3 eV of their bottom, the conduction bands have minima at a point near k = (0.1, 0.09, 0) (one valley) and at a point near k = (0, 0, 0.23) (2 valleys, 0.18 eV higher). Here k is in the reciprocal axes of the conventional cell. Valleys with a barrier of under 15 meV between them count as one.", "These bands leave out spin–orbit coupling, which our DFT code can't give with the PAW files that we made to hold 4f in the core. It would change the coefficient wherever it splits or moves a band's edge. In VASP's r²SCAN, the bands have an overlap of 0.64 eV with it, and an overlap of 0.46 eV without.", "If the real crystal has a gap, even HSE06 may leave it too narrow or closed, since the structure was relaxed without one, which can move the bonds that set it.", "The undoped crystal's own electrons and holes change the coefficient by 10 μV/K or more up to 10²¹ per cm³ at 300 K, up to 10²¹ at 600 K and up to 10²¹ at 900 K, and the second set's often at heavier doping and lower temperature too. Those values, of which some even have their sign reversed, hang on the overlap, and on giving electrons and holes the same relaxation time.", "The undoped values hang on the overlap, and the coefficient above all on the assumption that electrons and holes have the same relaxation time. At 300 and 600 K the two sets disagree even in its sign, so the bands alone don't settle it.", "The highest power factor is sought among the dopings of 10¹⁷ to 10²¹ per cm³ that give the coefficient the carriers' own sign, and leave the Fermi level within 0.5 eV of the overlap. At 300, 600 and 900 K it is still rising at one of those limits. At 300, 600 and 900 K its coefficient is under 100 μV/K in size, so the carriers' own conduction of heat would leave a poor thermoelectric.", "The remaining notes are on the crystal's structure and ground state.", "The crystal lies 62 meV per atom above another structure of this formula, one from the Materials Project in space group F-43m."]}, "run_times": {"this_property": ["Our DFT code, r²SCAN single point with band energies, 7 runs (6 atoms, 486 k-points): from 11 s (bands at 30 k-points) to 27 s (bands at 245 k-points) on 4 vCPUs, summing to 2.0 min.", "Gaussian-process model of a hybrid's correction to the bands, 3 runs: 1 to 2 s each on 4 vCPUs (AMD EPYC), summing to 5 s.", "Our DFT code, HSE06 single point with band energies, 2 runs (6 atoms, 75 k-points, light settings): 2.3 min (bands at 20 k-points) and 3.5 min (bands at 28 k-points) on 16 vCPUs (Intel Xeon).", "BoltzTraP2, band interpolation and Boltzmann transport (6 atoms, 10 bands, 463 irreducible k-points): 26 s on 4 vCPUs (AMD EPYC).", "BoltzTraP2, band interpolation and search for valleys (6 atoms, 10 bands, 463 irreducible k-points): 20 s on 4 vCPUs (AMD EPYC).", "Together these used 1.7 vCPU-hours."]}}